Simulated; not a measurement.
{"formula": "CuIn5Te8", "space_group": "P-42m", "property": "band gap under pressure", "method": {"name": "r²SCAN+rVV10, from cells of slightly less and more volume with the shape and atoms relaxed, at 0 K", "program": "dft", "known_error": "In our tests of r²SCAN on nine mostly stiff crystals without moments, the gap's dE/d ln V was on average 1.0 eV from the measured one and its dE/dP 7 meV per GPa, though a soft crystal's error per GPa can be many times that."}, "notes": ["The slopes leave out spin–orbit coupling, which can change them.", "The remaining notes are on the crystal's structure and ground state.", "r²SCAN+rVV10 puts Cu's and Ag's filled d levels too high, so such a compound's gap is typically 0.6 to 1.1 eV too narrow, and can close.", "With spin–orbit coupling a gap in r²SCAN+rVV10 is usually too narrow, so it needn't be nearer the real one than the gap without."], "values": {"gap_slope_with_pressure_meV_per_GPa": 62.9, "gap_slope_with_log_volume_eV": -1.95, "least_direct_gap_slope_with_log_volume_eV": -1.95, "hydrostatic_bulk_modulus_GPa": 31.0}, "structure": {"cell": {"a": 6.21, "c": 12.395}, "sites": [["Cu", "1a", 0, 0, 0], ["In", "1b", 0.5, 0.5, 0.5], ["In", "4m", 0, 0.5, 0.2382], ["Te", "4n", 0.2244, 0.2244, 0.3845], ["Te", "4n", 0.258, 0.258, 0.8984]], "relaxed_in": "r²SCAN+rVV10", "starting_structure": "a guess, made by putting other elements into another crystal's structure, and relaxing or resizing it with learned potentials"}, "ground_state": {"method": "r²SCAN+rVV10", "program": "dft", "energy_above_hull_meV_per_atom": 7, "band_gap_eV": 0.67, "band_gap_with_spin_orbit_eV": 0.5, "magnetic_order": "none"}, "notes_on_the_results": {"notes": ["With 2% less and more volume (steps of 0.02 in ln V), and the shape and atoms relaxed, the pressure changes by +0.65 and −0.59 GPa, which is a bulk modulus of 31.0 GPa. Each 1% of volume changes a by 0.34% and c by 0.31%.", "The r²SCAN+rVV10 gap changes by +38 meV when squeezed and by −40 meV when stretched, so dE/d ln V is −1.95 eV and dE/dP is 62.9 meV per GPa.", "The gap stays direct, so the least direct gap has nearly the same slope.", "The remaining notes are on the crystal's structure and ground state.", "The crystal lies 7 meV per atom above another structure of this formula, one from the Materials Project in space group C2."]}, "run_times": {"this_property": ["r²SCAN+rVV10 relaxation in a fixed cell, 5 runs (14 atoms, 72 k-points): from 13 s (1 step) to 33 s (4 steps) on 16 vCPUs (AMD EPYC), summing to 1.9 min.", "r²SCAN+rVV10 single point with band energies, 3 runs (14 atoms, 72 k-points, bands at 46 k-points): 16 to 20 s each on 16 vCPUs (AMD EPYC), summing to 55 s.", "Together these used 45 vCPU-minutes."]}}